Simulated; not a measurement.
{"material": "amorphous Ta₅₆Ge₃₃Ti₁₁ oxide", "family": "optical oxide films and glasses", "design": {"base": "Ta", "second": "Ge", "second_percent": 33, "third": "Ti", "third_percent": 11, "fourth": null, "fourth_percent": 0}, "nominal_atomic_percent": {"Ge": 10.06, "O": 69.51, "Ta": 17.07, "Ti": 3.35}, "method": "One cell of this glass, which learned potentials quenched from the melt and DFT then relaxed. One cell's values scatter about the glass's. Springs kept the hot anions from pairing. So fast a quench leaves more disorder than a real glass has, and the composition may really crystallise or unmix. VASP then calculated the cells in r²SCAN+rVV10 at one k-point, without spin. A cell counts as relaxed if no force is over 0.15 eV/Å. A learned potential proposes how the ions follow a strain or a field, and directions in which it slides are pinned. That can leave one cell's modulus a fifth too high. The moduli are Voigt's averages, an upper bound. Neighbours are counted within 1.32 times the cation's usual distance to its three nearest anions, and their means are over the cations. The mean bond length averages each kind of bond's median. The formation energy is from the elements' crystals and molecules, whose runs had their own cutoff and k-meshes, with no correction. The electrons' responses are plain r²SCAN's. The spectrum is of independent electrons on a finer mesh, with the empty bands raised by HSE06's shift. Tauc's line is fitted where α is 30,000 to 200,000 per cm, and no gap is given where it ends well below the cells' lowest transitions. The index is at 633 nm, from ε∞ in a finite field, with that spectrum's dispersion.", "check_against_measurements": {"summary": "Against measurements on dense films and bulk glasses of oxides and oxynitrides, this method's mean error, and its root-mean-square error in a change, were: density 1% low and 5% (45 cases); Young's modulus 18% low and 21% (29 cases); index 1% high and 3% (34 cases); dielectric constant κ 3% low and 37% (76 cases); Tauc gap 13% low and 23% (31 cases, and 1 with no value). Over amorphous materials of all sorts, they were 1% high and 2% for 50 bond lengths, and 1% high and 13% for 53 coordination numbers. No formation energy or thermal conductivity was compared.", "properties": {"density": {"bar": "met", "least_change_taken_as_resolved": "12%"}, "Young's modulus": {"bar": "missed, with an error in a change of 21% (23% among films), against a bar of 11% and 64% for predicting no change", "least_change_taken_as_resolved": "26%"}, "refractive index": {"bar": "missed, with an error in a change of 4.1% among films, against a bar of 3.5% and 19% for predicting no change", "least_change_taken_as_resolved": "7%"}, "dielectric constant κ": {"bar": "missed, with an error in a change of 37% (45% among films), against a bar of 15% and 90% for predicting no change", "least_change_taken_as_resolved": "57%"}, "Tauc gap": {"bar": "missed, with an error in a change of 23%, against a bar of 9% and 39% for predicting no change", "least_change_taken_as_resolved": "26%"}, "mean bond length": {"bar": "missed, with an error in a change of 2.7% among films, against a bar of 2% and 22% for predicting no change", "least_change_taken_as_resolved": "4%"}, "mean coordination number": {"bar": "missed, with an error in a change of 13% (15% among films), against a bar of 10% and 69% for predicting no change", "least_change_taken_as_resolved": "17%"}}}, "atoms_in_the_cell": {"Ge": 10, "O": 71, "Ta": 18, "Ti": 3}, "density_g_per_cm3": 6.014, "youngs_modulus_gpa": 83.159, "mean_coordination": 5.129, "mean_bond_length_angstrom": 1.891, "formation_energy_ev_per_atom": -2.644, "static_dielectric_constant": 13.358, "refractive_index": 1.96, "tauc_gap_ev": 4.52, "bulk_modulus_gpa": 61.071, "shear_modulus_gpa": 32.661, "electronic_dielectric_constant": 3.705, "hse06_gap_between_levels_at_gamma_ev": 4.682, "failures": [], "structure_from_the_learned_potential": {"cubic_cell_side_angstrom": 11.38, "positions_angstrom": {"Ge": [[2.853, 1.342, 7.03], [9.477, 2.535, 3.202], [0.92, 6.773, 1.78], [7.835, 7.899, 0.078], [6.815, 3.339, 5.005], [9.572, 3.765, 8.883], [10.844, 10.631, 5.666], [9.198, 0.702, 7.935], [5.824, 0.042, 2.179], [5.038, 0.294, 10.656]], "O": [[8.994, 2.972, 1.584], [7.582, 8.874, 8.495], [4.099, 5.901, 7.023], [4.231, 2.709, 1.28], [5.351, 9.726, 6.036], [4.274, 1.845, 7.918], [6.068, 3.151, 3.434], [5.183, 4.358, 5.532], [0.179, 9.978, 10.682], [2.47, 7.583, 1.924], [0.959, 5.571, 3.043], [1.634, 5.471, 7.297], [2.338, 8.103, 6.51], [9.664, 0.83, 3.4], [1.477, 2.289, 7.443], [11.078, 3.2, 3.444], [1.714, 3.803, 1.285], [6.266, 6.747, 8.49], [9.634, 6.568, 4.192], [10.915, 7.704, 2.087], [11.016, 0.544, 1.049], [8.118, 7.639, 1.779], [6.49, 2.082, 6.176], [3.095, 6.056, 9.693], [7.519, 4.842, 5.736], [8.39, 6.684, 10.336], [9.419, 0.016, 6.325], [4.882, 8.338, 3.134], [8.591, 3.344, 10.228], [5.593, 10.675, 0.621], [5.99, 1.75, 10.22], [7.527, 0.912, 8.299], [10.067, 11.093, 9.128], [2.664, 3.291, 10.496], [8.575, 9.427, 11.052], [3.234, 6.632, 4.552], [4.213, 0.346, 2.821], [7.834, 6.929, 6.647], [5.75, 7.168, 5.415], [0.543, 0.231, 4.657], [6.253, 4.031, 8.036], [3.008, 10.037, 4.807], [1.502, 10.624, 2.551], [6.794, 1.388, 1.654], [10.163, 6.99, 7.026], [11.275, 4.203, 8.901], [2.758, 11.004, 7.498], [6.489, 10.471, 3.445], [9.79, 2.361, 7.823], [3.548, 4.535, 3.325], [8.639, 0.809, 11.133], [3.368, 0.704, 11.053], [6.555, 3.981, 0.67], [8.516, 3.078, 4.498], [1.487, 8.143, 8.953], [10.646, 4.389, 6.104], [0.205, 9.914, 7.059], [6.131, 8.11, 10.942], [5.687, 5.893, 2.661], [9.759, 9.912, 1.838], [8.807, 5.146, 8.109], [3.89, 5.469, 0.992], [7.941, 8.561, 4.355], [2.039, 1.878, 2.721], [1.946, 3.887, 5.171], [10.454, 9.581, 4.233], [0.943, 6.077, 0.17], [10.072, 8.234, 9.114], [4.184, 8.368, 8.169], [5.288, 10.462, 9.39], [3.125, 1.318, 5.315]], "Ta": [[0.083, 9.359, 8.907], [3.925, 6.726, 2.823], [2.674, 6.87, 8.014], [6.091, 5.845, 6.773], [2.619, 0.259, 3.762], [11.026, 11.063, 2.736], [7.706, 2.432, 0.304], [9.371, 5.769, 5.89], [1.461, 3.747, 3.245], [9.374, 8.173, 3.122], [2.508, 5.026, 11.183], [6.102, 8.865, 4.5], [6.112, 2.22, 8.053], [5.859, 8.642, 9.162], [3.481, 9.556, 6.541], [8.624, 7.147, 8.442], [5.313, 4.136, 2.054], [9.859, 10.793, 11.281]], "Ti": [[0.644, 3.929, 7.234], [3.455, 4.969, 5.294], [2.725, 2.147, 0.651]]}}, "structure_relaxed_by_dft": {"cubic_cell_side_angstrom": 11.327, "positions_angstrom": {"Ge": [[2.819, 1.35, 6.99], [9.421, 2.545, 3.167], [0.972, 6.756, 1.737], [7.827, 7.844, 0.084], [6.785, 3.311, 5.002], [9.458, 3.699, 8.781], [10.788, 10.559, 5.643], [9.059, 0.625, 7.889], [5.82, 0.051, 2.215], [4.986, 0.269, 10.644]], "O": [[8.959, 2.978, 1.535], [7.57, 8.83, 8.486], [3.998, 5.841, 6.902], [4.176, 2.66, 1.197], [5.42, 9.741, 6.142], [4.246, 1.857, 7.87], [6.056, 3.058, 3.423], [5.19, 4.294, 5.514], [0.208, 9.977, 10.663], [2.48, 7.657, 1.814], [1.046, 5.547, 2.994], [1.458, 5.521, 7.492], [2.396, 8.025, 6.429], [9.601, 0.839, 3.409], [1.425, 2.252, 7.428], [11.019, 3.199, 3.423], [1.711, 3.78, 1.27], [6.186, 6.71, 8.467], [9.581, 6.507, 4.136], [10.888, 7.661, 2.043], [10.973, 0.582, 1.052], [8.071, 7.599, 1.796], [6.538, 2.053, 6.197], [3.206, 6.023, 9.662], [7.454, 4.852, 5.719], [8.388, 6.642, 10.278], [9.312, 11.232, 6.291], [5.035, 8.503, 3.038], [8.405, 3.334, 10.089], [5.54, 10.595, 0.673], [5.939, 1.739, 10.222], [7.391, 0.772, 8.298], [10.026, 11.035, 9.081], [2.571, 3.253, 10.397], [8.539, 9.382, 10.996], [3.312, 6.548, 4.271], [4.206, 0.4, 2.811], [7.77, 6.923, 6.617], [5.678, 7.204, 5.388], [0.544, 0.235, 4.652], [6.202, 4.034, 8.0], [3.131, 10.004, 4.777], [1.502, 10.503, 2.566], [6.776, 1.376, 1.644], [10.1, 7.013, 6.926], [11.167, 4.04, 8.897], [2.752, 10.957, 7.468], [6.52, 10.567, 3.562], [9.571, 2.303, 7.699], [3.511, 4.099, 3.387], [8.602, 0.829, 11.052], [3.297, 0.656, 10.972], [6.475, 3.968, 0.698], [8.492, 3.172, 4.455], [1.56, 8.163, 8.943], [10.579, 4.35, 6.106], [0.253, 9.866, 7.021], [6.105, 8.036, 10.933], [5.606, 5.81, 2.745], [9.713, 9.879, 1.838], [8.784, 5.143, 8.029], [3.851, 5.458, 1.064], [7.968, 8.574, 4.394], [1.942, 1.807, 2.656], [1.866, 4.022, 5.245], [10.451, 9.505, 4.211], [0.972, 6.055, 0.115], [10.103, 8.179, 9.075], [4.177, 8.333, 8.138], [5.238, 10.399, 9.373], [3.06, 1.371, 5.269]], "Ta": [[0.133, 9.358, 8.882], [4.06, 6.961, 2.652], [2.661, 6.843, 7.996], [6.021, 5.831, 6.744], [2.61, 0.241, 3.737], [10.986, 11.034, 2.732], [7.63, 2.437, 0.282], [9.299, 5.723, 5.849], [1.477, 3.701, 3.233], [9.368, 8.128, 3.109], [2.521, 4.991, 11.108], [6.154, 8.925, 4.57], [6.078, 2.213, 8.06], [5.839, 8.587, 9.148], [3.521, 9.505, 6.545], [8.628, 7.138, 8.384], [5.218, 4.047, 2.086], [9.818, 10.76, 11.229]], "Ti": [[0.632, 3.92, 7.221], [3.483, 4.899, 5.133], [2.635, 2.108, 0.61]]}}, "run_times": ["melt and quench on the learned potential PET-MAD-S 1.6 (with VASP's single points, to correct its pressure), 6 runs (98 to 102 atoms): 4,391 to 10,381 s each on 4 vCPUs (Intel Xeon).", "r²SCAN+rVV10 relaxation in VASP, 6 runs (98 to 102 atoms): 926 to 2,606 s each on 16 vCPUs (AMD EPYC, Intel Xeon).", "r²SCAN response to a field in VASP, 4 runs (98 to 102 atoms): 1,847 to 2,733 s each on 16 vCPUs (AMD EPYC, Intel Xeon).", "r²SCAN+rVV10 force constants in VASP, 4 runs (98 to 102 atoms): 596 to 1,988 s each on 16 vCPUs (AMD EPYC, Intel Xeon).", "r²SCAN+rVV10 elastic constants in VASP, 6 runs (98 to 102 atoms): 1,687 to 3,033 s each on 16 vCPUs (AMD EPYC, Intel Xeon).", "HSE06 levels in VASP, 4 runs (98 to 102 atoms): 312 to 352 s each on 16 vCPUs (AMD EPYC, Intel Xeon).", "r²SCAN optical spectrum in VASP, 4 runs (98 to 102 atoms): 500 to 802 s each on 16 vCPUs (AMD EPYC).", "r²SCAN response to a field in VASP (again, by damped steps, as the Born charges had missed their sum rule), 2 runs (98 to 102 atoms): 2,469 to 2,492 s each on 16 vCPUs (Intel Xeon)."]}